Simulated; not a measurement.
{"formula": "Cs2Cu3SnF12", "space_group": "P2_1/c", "property": "band gap and magnetic moments under pressure", "method": {"name": "r²SCAN, from cells of slightly less and more volume with the shape and atoms relaxed, at 0 K", "program": "dft", "known_error": "In our tests of r²SCAN on nine mostly stiff crystals without moments, the gap's dE/d ln V was on average 1.0 eV from the measured one and its dE/dP 7 meV per GPa, though a soft crystal's error per GPa can be many times that, and those tests say nothing of a magnet's slopes."}, "notes": ["The slopes leave out spin–orbit coupling, which can change them.", "The remaining notes are on the crystal's structure and ground state.", "r²SCAN can choose the wrong magnetic order, or give one to a crystal that really has none."], "caution": "Some of these results are doubtful; see the notes after them.", "structure": {"cell": {"a": 7.956, "b": 7.073, "c": 12.257, "beta": 121.28}, "sites": [["Cs", "4e", 0.3251, 0.0013, 0.6093], ["Cu", "2a", 0, 0, 0], ["Cu", "4e", 0.0098, 0.2306, 0.2563], ["Sn", "2b", 0.5, 0, 0], ["F", "4e", 0.0263, 0.7086, 0.606], ["F", "4e", 0.0514, 0.5229, 0.8143], ["F", "4e", 0.082, 0.1771, 0.1343], ["F", "4e", 0.3336, 0.5421, 0.5738], ["F", "4e", 0.3316, 0.6667, 0.354], ["F", "4e", 0.3488, 0.2262, 0.9053]], "relaxed_in": "r²SCAN", "starting_structure": "a calculated one from the Materials Project"}, "values": {"gap_slope_with_pressure_meV_per_GPa": -10.1, "gap_slope_with_log_volume_eV": 0.32, "least_direct_gap_slope_with_log_volume_eV": 0.34, "log_moment_slope_with_log_volume": -0.06, "hydrostatic_bulk_modulus_GPa": 32.0}, "ground_state": {"method": "r²SCAN", "program": "dft", "energy_above_hull_meV_per_atom": 0, "band_gap_eV": 1.48, "band_gap_with_spin_orbit_eV": 1.46, "magnetic_order": "antiferromagnetic"}, "notes_on_the_results": {"notes": ["With 2% less and more volume (steps of 0.02 in ln V), and the shape and atoms relaxed, in the same magnetic order, the pressure changes by +0.67 and −0.61 GPa, which is a bulk modulus of 32.0 GPa. Each 1% of volume changes a by 0.36%, b by 0.28% and c by 0.24%, and the angles too.", "The r²SCAN gap changes by −8 meV when squeezed and by +5 meV when stretched, so dE/d ln V is 0.32 eV and dE/dP is −10.1 meV per GPa.", "The gap stays direct, so the least direct gap has nearly the same slope.", "The integral of the spin density's size, which is 0.16 μB per atom, changes by +0.13% when squeezed and by −0.13% when stretched, so d ln m/d ln V is −0.06.", "A slope of under 1 eV in the volume is within the method's error, so even its sign is unsure.", "The remaining notes are on the crystal's structure and ground state.", "A non-collinear magnetic order, of which none was calculated, is likely to be lower.", "Without a U, the gap in r²SCAN of a compound with moments on an open d shell can be several times too narrow."]}, "run_times": {"this_property": ["r²SCAN relaxation in a fixed cell, 7 runs (36 atoms, 72 k-points, spin-polarised): from 81 s (3 steps) to 5.8 min (5 steps) on 16 vCPUs, summing to 22 min.", "r²SCAN single point with band energies, 3 runs (36 atoms, 72 k-points, bands at 50 k-points, spin-polarised): 45 to 64 s each on 16 vCPUs (AMD EPYC), summing to 2.8 min.", "Together these used 6.6 vCPU-hours."]}}